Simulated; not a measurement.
{"formula": "Sr4Pt9Al13", "space_group": "P-6m2", "property": "relaxed structure and formation energy", "method": {"name": "r²SCAN", "program": "our DFT code", "known_error": "On alloys and other crystals with few anions or none in our tests, it missed measured formation enthalpies by 0.05 eV per atom and volumes by 1.5% on average. Its competing phases and elements may have used any of our builds. Put on one zero, their energies agreed within 0.13 meV per atom in nine of ten, but about one magnetic run in fifty ended in another state."}, "notes": ["A learned potential took the relaxation's first steps, and DFT finished it. No distortion of lower symmetry was looked for, except any that an order of spins or orbitals brings, so the crystal may be unstable against one.", "The values with spin–orbit coupling rest on a further run, with no atom moved. All the others leave it out. In our tests on six compounds, our DFT code and VASP differed by 0.01 eV per atom on average in the coupling's effect on the formation energy.", "The hull is built from a list of measured and predicted phases of these elements, in the same method. Most of those were relaxed by a learned potential and then loosely by DFT, which in a few left the potential's cell as it was.", "In our tests the cohesive energies of 22 transition metals missed by 0.4 eV per atom on average, and a compound carries its elements' errors in proportion.", "The states at the Fermi level are averaged over about 0.1 eV.", "A label such as Sr1 counts that element's sites, in the structure's order.", "The formation energy is relative to fcc Sr (ferromagnetic in r²SCAN, unlike the real metal; the moments lower that metal by about 8 meV per Sr atom), fcc Pt and fcc Al.", "Our list of phases has no other structure of this formula, so none was compared."], "structure": {"cell": {"a": 11.551, "c": 4.207}, "sites": [["Sr", "1a", 0, 0, 0], ["Sr", "3k", 0.463, 0.537, 0.5], ["Pt", "3j", 0.2072, 0.7928, 0], ["Pt", "3j", 0.5846, 0.4154, 0], ["Pt", "3k", 0.8726, 0.1274, 0.5], ["Al", "1c", "1/3", "2/3", 0], ["Al", "3k", 0.1351, 0.8649, 0.5], ["Al", "3k", 0.748, 0.252, 0.5], ["Al", "6l", 0.326, 0.0452, 0]], "relaxed_in": "r²SCAN", "before_relaxation": {"source": "a guess, made by putting other elements into another crystal's structure, and relaxing or resizing it with learned potentials", "space_group": "P-6m2", "cell": {"a": 11.609, "c": 4.196}, "sites": [["Sr", "1a", 0, 0, 0], ["Sr", "3k", 0.462, 0.538, 0.5], ["Pt", "3j", 0.2068, 0.7932, 0], ["Pt", "3j", 0.5846, 0.4154, 0], ["Pt", "3k", 0.8738, 0.1262, 0.5], ["Al", "1c", "1/3", "2/3", 0], ["Al", "3k", 0.1341, 0.8659, 0.5], ["Al", "3k", 0.7489, 0.2511, 0.5], ["Al", "6l", 0.3267, 0.0451, 0]]}}, "values": {"formation_energy_eV_per_atom": -1.026, "energy_above_hull_meV_per_atom": 0, "cohesive_energy_eV_per_atom": 5.06, "band_gap_eV": 0.0, "states_at_fermi_level_per_eV_per_atom": 0.41, "unenhanced_sommerfeld_coefficient_mJ_per_K2_per_mol_of_atoms": 0.96, "density_g_per_cm3": 8.39, "volume_Å3_per_atom": 18.7, "magnetic_order": "none", "formation_energy_with_spin_orbit_eV_per_atom": -1.011, "band_gap_with_spin_orbit_eV": 0.0, "states_at_fermi_level_with_spin_orbit_per_eV_per_atom": 0.43, "dimensions_of_bonding": 3, "is_polar": false, "nearest_neighbours_Å": {"Pt–Al": 2.49, "Sr–Pt": 3.22}, "neighbours": {"Sr1": "6 Pt at 3.31 Å and 12 Al (6 at 3.42 and 6 at 3.53 Å)", "Sr2": "6 Pt (2 at 3.22 and 4 at 3.31 Å) and 10 Al at 3.32 to 3.55 Å", "Pt1": "5 Al (1 at 2.52, 2 at 2.53 and 2 at 2.55 Å) and 4 Sr at 3.31 Å", "Pt2": "6 Al (2 at 2.59 and 4 at 2.66 Å), 2 Pt at 2.84 Å and 2 Sr at 3.22 Å", "Pt3": "7 Al (1 at 2.49, 4 at 2.60 and 2 at 2.63 Å) and 2 Sr at 3.31 Å", "Al1": "3 Pt at 2.52 Å and 6 Sr at 3.34 Å", "Al2": "4 Pt (2 at 2.55 and 2 at 2.63 Å), 4 Al at 3.01 Å and 4 Sr (2 at 3.42 and 2 at 3.49 Å) [distorted cuboctahedron]", "Al3": "5 Pt (1 at 2.49 and 4 at 2.66 Å), 6 Al (2 at 2.82 and 4 at 3.07 Å) and 2 Sr at 3.55 Å", "Al4": "4 Pt (1 at 2.53, 1 at 2.59 and 2 at 2.60 Å), 5 Al (1 at 2.72, 2 at 3.01 and 2 at 3.07 Å) and 3 Sr (2 at 3.32 and 1 at 3.53 Å)"}, "lowest_mixture_of_other_formulas": [{"formula": "SrPt3Al5", "space_group": "Pnma", "share_of_atoms": 0.577, "formation_energy_eV_per_atom": -1.017, "structure_is_by_analogy": true}, {"formula": "SrPt2Al2", "space_group": "I4/mmm", "share_of_atoms": 0.321, "formation_energy_eV_per_atom": -1.071, "structure_is_from": "OQMD"}, {"formula": "SrPtAl2", "space_group": "Cmcm", "share_of_atoms": 0.103, "formation_energy_eV_per_atom": -0.888, "structure_is_by_analogy": true}], "energy_above_that_mixture_meV_per_atom": -4}, "notes_on_the_results": {"notes": ["The relaxed crystal is itself among the listed phases, one built by analogy with a form of Sr₄Au₉In₁₃.", "No lower state came from starting with parallel spins."]}, "run_times": {"relaxation_and_ground_state": ["The learned potential PET-MAD, first guess at the structure, which DFT may not use (26 atoms): 15 s on 4 vCPUs (AMD EPYC).", "Our DFT code, r²SCAN single point, 2 runs (26 atoms): 28 s (81 k-points, light settings) and 36 s (24 k-points, spin-polarised) on 4 vCPUs (AMD EPYC).", "Our DFT code, r²SCAN single point, 3 runs (26 atoms): from 14 s (81 k-points, spin-polarised, light settings) to 22 s (300 k-points) on 16 vCPUs (AMD EPYC), summing to 54 s.", "Our DFT code, r²SCAN relaxation (26 atoms, 144 k-points, 5 steps): 27 s on 16 vCPUs (AMD EPYC).", "Our DFT code, r²SCAN single point with band energies (26 atoms, 160 k-points, bands at 63 k-points): 35 s on 16 vCPUs (AMD EPYC).", "Our DFT code, r²SCAN single point with density of states (26 atoms, 63 k-points, 504-point k-mesh for the density of states): 24 s on 16 vCPUs (AMD EPYC).", "Our DFT code, r²SCAN+SOC single point with density of states (26 atoms, 63 k-points, 504-point k-mesh for the density of states): 77 s on 16 vCPUs (AMD EPYC).", "Together these used 63 vCPU-minutes."]}}